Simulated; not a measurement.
{"formula": "ScInO2Cl2", "space_group": "Pmm2", "property": "Bader charges", "method": {"name": "r²SCAN+rVV10, with Bader's analysis of the density", "program": "our DFT code", "known_error": "In our tests on over 100 crystals, our DFT code's and VASP's mean charges of an element differed by 0.01 e in the median, and by about 0.3 e at most, in perchlorates, where our DFT code's match a calculation with all the electrons."}, "notes": ["Sites are numbered by element in the order of the structure's list, and are given only where an element's atoms differ by 0.05 e or more.", "A Bader charge is not an oxidation state: in a salt it's usually smaller, and in an alloy it also counts how the atoms share the space.", "Our own script averages the atoms' charges, and gives any maximum of the density on a bond between two like atoms of a non-metal or metalloid to those atoms.", "The remaining notes are on the crystal's structure and ground state.", "The gap in r²SCAN+rVV10 is typically 20 to 30% too narrow, by our tests."], "structure": {"cell": {"a": 3.508, "b": 3.999, "c": 8.078}, "sites": [["Sc", "1a", 0, 0, 0], ["In", "1d", 0.5, 0.5, 0.2425], ["O", "1b", 0, 0.5, 0.0706], ["O", "1c", 0.5, 0, 0.1567], ["Cl", "1b", 0, 0.5, 0.4644], ["Cl", "1c", 0.5, 0, 0.777]], "relaxed_in": "r²SCAN+rVV10", "starting_structure": "a calculated one from the Open Quantum Materials Database"}, "values": {"mean_charges_e": {"Sc": 2.09, "In": 1.9, "O": -1.35, "Cl": -0.65}, "charges_of_unlike_sites_e": {"Cl1": -0.58, "Cl2": -0.71}, "mean_basin_volumes_Å3": {"Sc": 9.0, "In": 12.7, "O": 14.2, "Cl": 31.6}}, "ground_state": {"method": "r²SCAN+rVV10", "program": "our DFT code", "energy_above_hull_meV_per_atom": 52, "magnetic_order": "none"}, "run_times": {"this_property": ["Our DFT code, r²SCAN+rVV10 single point with Bader charges (6 atoms, 336 k-points): 21 s on 4 vCPUs (Intel Xeon)."]}}